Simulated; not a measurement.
{"formula": "BaGeS3", "space_group": "C2/m", "property": "refractive index and optical absorption", "method": {"name": "r²SCAN+rVV10 by independent particles, moved to HSE06's gap, without excitons, local fields, phonons or spin–orbit coupling", "program": "dft", "known_error": "In our tests on 54 crystals with direct gaps over 1.2 eV, it missed the refractive index measured below the gap by 3% on average, while Abbe numbers were about a quarter too high, and absorption near the edge was often only half the measured."}, "notes": ["The onsets share the error of HSE06's gap. In our tests on 150 semiconductors to which it gave 1 to 4 eV, HSE06 missed the measured gap by 0.3 eV on average, and was up to about 1 eV too narrow in ionic ones.", "The remaining notes are on the crystal's structure and ground state.", "The gap in r²SCAN+rVV10 is typically 20 to 30% too narrow, by our tests."], "caution": "The crystal's structure or ground state is in some doubt; see the notes after the results.", "structure": {"cell": {"a": 11.214, "b": 9.239, "c": 4.985, "beta": 91.5}, "sites": [["Ba", "4i", 0.1913, 0, 0.7438], ["Ge", "4g", 0, 0.332, 0], ["S", "4i", 0.3947, 0, 0.2275], ["S", "8j", 0.1254, 0.2073, 0.2398]], "relaxed_in": "r²SCAN+rVV10", "starting_structure": "a calculated one from the Alexandria database"}, "values": {"refractive_index_at_long_wavelengths": 2.27, "electronic_permittivity": 5.14, "refractive_index_at_589_nm": 2.37, "refractive_index_at_589_nm_by_polarisation": {"at 32° from c": 2.26, "at 33° from a": 2.42, "along b": 2.42}, "birefringence_at_long_wavelengths": 0.141, "birefringence_at_589_nm": 0.162, "abbe_number": 17, "onset_of_direct_absorption_at_1_per_μm_eV": 3.51, "onset_above_band_gap_eV": 0.31, "onset_of_direct_absorption_at_10_per_μm_eV": 4.02, "direct_absorption_at_589_nm_per_μm": 0, "efficiency_of_an_ideal_solar_cell_0.5_μm_thick_by_direct_absorption_percent": 1.3}, "ground_state": {"method": "r²SCAN+rVV10", "program": "dft", "energy_above_hull_meV_per_atom": 30, "magnetic_order": "none"}, "notes_on_the_results": {"notes": ["Every transition is moved up by 0.71 eV, which makes the least direct gap 3.22 eV, as in HSE06. The band gap in HSE06 is 3.20 eV, and without phonons nothing is absorbed between the two.", "The transition across r²SCAN+rVV10's least direct gap, at Γ, is forbidden or nearly so: its Kane energy 2|p|²/m is under 0.01 eV. The first transition at that point whose mean Kane energy is 1 eV or more lies 0.35 eV higher.", "Some polarisation reaches 1 per μm at 3.47 eV, and at 3.64 eV all of them do, a spread of 0.17 eV. The first polarisation lies at 19° from a and the last at 19° from c, 89° apart.", "Up to 10 eV, the mean ε₂, smoothed by 0.1 eV, has a peak of 9.0 at 7.3 eV.", "Sunlight (AM1.5G) offers 1.1 mA/cm² above the band gap of 3.20 eV, of which a film 500 nm thick on a mirror, with no reflection at its front, absorbs 0.5. With only the radiative loss of a perfect absorber with that gap, a film's efficiency would be 1.3%.", "The remaining notes are on the crystal's structure and ground state.", "The crystal lies 30 meV per atom above another structure of this formula, one from the Materials Project in space group P2_1/c."]}, "run_times": {"this_property": ["HSE06 single point with band energies (10 atoms, 45 k-points, bands at 8 k-points): 20 s on 16 vCPUs (Intel Xeon).", "r²SCAN+rVV10 single point with independent-particle optics (10 atoms, 64 k-points, 100 bands, k·p interpolation between the k-points): 58 s on 4 vCPUs (Intel Xeon).", "r²SCAN+rVV10 single point with independent-particle optics (10 atoms, 64 k-points, 1 k-point for the optics, 31 empty bands): 39 s on 4 vCPUs (Intel Xeon).", "Together these used 12 vCPU-minutes."]}}